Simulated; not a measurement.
{"formula": "SrAg2InF8", "space_group": "P-1", "property": "effective masses", "method": {"name": "r²SCAN without spin–orbit coupling or phonons, as the bare bands' conductivity masses, averaged over each edge's carriers at 300 K", "program": "The DFT code and BoltzTraP2 26.3.1", "known_error": "Our tests don't cover masses that fail their checks, or that are from a gap under 0.1 eV."}, "notes": ["Carrier masses, by BoltzTraP2 on the DFT code's bands in r²SCAN without spin–orbit coupling, whose gap is 0.05 eV. They are averaged over the carriers in all of a band edge's valleys at 300 K, with one relaxation time. Below, k is in the reciprocal axes of the conventional cell. The figures in these notes are only a guide, and aren't given as values.", "The remaining notes are on the crystal's structure and ground state.", "r²SCAN can choose the wrong magnetic order, or give one to a crystal that really has none."], "caution": "Some of these results are doubtful; see the notes after them.", "structure": {"cell": {"a": 4.141, "b": 5.489, "c": 7.517, "alpha": 92.87, "beta": 89.76, "gamma": 93.33}, "sites": [["Ag", "2i", 0.488, 0.4968, 0.745], ["Sr", "1a", 0, 0, 0], ["In", "1b", 0, 0, 0.5], ["F", "2i", 0.05, 0.768, 0.2709], ["F", "2i", 0.0448, 0.7641, 0.7097], ["F", "2i", 0.4474, 0.2256, 0.5114], ["F", "2i", 0.5019, 0.2602, 0.0127]], "relaxed_in": "r²SCAN", "starting_structure": "a calculated one from the Alexandria database"}, "values": {"electron_mass_mₑ": null, "hole_mass_mₑ": null}, "ground_state": {"method": "r²SCAN", "program": "dft", "energy_above_hull_meV_per_atom": 52, "magnetic_order": "ferromagnetic", "kind_of_order_is_decided_in_this_method": false}, "notes_on_the_results": {"notes": ["Electrons, whose edge lies at the zone-boundary point k = (0, 0.5, −0.5): 1.11 mₑ at 6° from c, 11.7 at 7° from a and 18.1 normal to the ac plane, with a harmonic mean of 2.89. Their density-of-states mass, that of one band with both spins which would hold as many carriers as all their valleys do, is 3.79 mₑ. At the edge's own wavevector, the next band of its spin lies 4.60 eV higher. Among the states within 0.1 eV of the edge, that vertical distance falls to about 3.12 eV. The other spin's edge lies about 2.64 eV higher.", "Holes, whose edge lies at a point near k = (0.35, −0.12, 0.31): 3.62 mₑ at 19° from the normal to the ab plane, 7.65 at 9° from [1−10] and 11.7 at 26° from [110], with a harmonic mean of 6.09. Their density-of-states mass, that of one band with both spins which would hold as many carriers as all their valleys do, is 5.69 mₑ. At the edge's own wavevector, the next band of its spin lies 0.70 eV lower. Among the states within 0.1 eV of the edge, that vertical distance falls to about 0.48 eV. The other spin's edge lies about 0.52 eV lower.", "With a gap under 0.1 eV the masses are unsure, since a slight error in the levels could close it, or change a light mass greatly.", "The remaining notes are on the crystal's structure and ground state.", "The magnetic order is undecided, since the lowest states are too close to rank with confidence.", "Without a U, the gap in r²SCAN of a compound with moments on an open d shell can be several times too narrow."]}, "run_times": {"this_property": ["r²SCAN single point with band energies, 6 runs (12 atoms, 576 k-points, spin-polarised): from 32 s (bands at 263 k-points) to 57 s (bands at 320 k-points) on 16 vCPUs (AMD EPYC), summing to 4.0 min.", "BoltzTraP2, band interpolation and Boltzmann transport (12 atoms, 2 bands, 687 irreducible k-points): 11 s on 4 vCPUs (AMD EPYC).", "Together these used 65 vCPU-minutes."]}}